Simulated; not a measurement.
{"formula": "MgZnSnO4", "space_group": "Imma", "property": "Bader charges", "method": {"name": "r²SCAN, with Bader's analysis of the density", "program": "our DFT code", "known_error": "In our tests on over 100 crystals, our DFT code's and VASP's mean charges of an element differed by 0.01 e in the median, and by about 0.3 e at most, in perchlorates, where our DFT code's match a calculation with all the electrons."}, "notes": ["Sites are numbered by element in the order of the structure's list, and are given only where an element's atoms differ by 0.05 e or more.", "A Bader charge is not an oxidation state: in a salt it's usually smaller, and in an alloy it also counts how the atoms share the space.", "Our own script averages the atoms' charges, and gives any maximum of the density on a bond between two like atoms of a non-metal or metalloid to those atoms.", "The values leave out spin–orbit coupling.", "The remaining notes are on the crystal's structure and ground state.", "The gap in r²SCAN is typically 20 to 30% too narrow, by our tests."], "values": {"mean_charges_e": {"Mg": 1.75, "Zn": 1.34, "Sn": 2.51, "O": -1.4}, "charges_of_unlike_sites_e": {"O1": -1.43, "O2": -1.37}, "mean_basin_volumes_Å3": {"Mg": 4.5, "Zn": 11.2, "Sn": 9.8, "O": 13.7}}, "structure": {"cell": {"a": 6.007, "b": 6.22, "c": 8.587}, "sites": [["Mg", "4c", 0.25, 0.25, 0.25], ["Zn", "4e", 0, 0.25, 0.6409], ["Sn", "4a", 0, 0, 0], ["O", "8h", 0, 0.0193, 0.2363], ["O", "8i", 0.2337, 0.25, 0.0043]], "relaxed_in": "r²SCAN", "starting_structure": "a calculated one from the Alexandria database"}, "ground_state": {"method": "r²SCAN", "program": "our DFT code", "energy_above_hull_meV_per_atom": 0, "magnetic_order": "none"}, "run_times": {"this_property": ["Our DFT code, r²SCAN single point with Bader charges (14 atoms, 6×6×6 k-mesh): 17 s on 4 vCPUs (AMD EPYC)."]}}